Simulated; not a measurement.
{"formula": "K(H3PO4)(H2PO4)", "space_group": "P2_1/c", "property": "electric field gradients and quadrupole couplings", "method": {"name": "r²SCAN", "program": "dft", "known_error": "In our tests on 74 crystals, 83 quadrupole couplings of various elements lay typically 10% from the measured ones, and within 25% four times in five, though small ones can be far off."}, "notes": ["The gradients are for atoms at rest. Vzz is the tensor's principal value of largest size. A coupling is the size of eQVzz/h, for the isotope's tabulated quadrupole moment Q (Stone, IAEA, INDC(NDS)-0833, 2021). A site's number counts its element's sites in the structure's order.", "Our tests had no ²H. Where water or a CH₃, NH₃ or NH₄ group turns, a measured coupling is an average, and can be far smaller.", "The remaining notes are on the crystal's structure and ground state.", "The gap in r²SCAN is typically 20 to 30% too narrow, by our tests."], "caution": "Some of these results are doubtful; see the notes after them.", "structure": {"cell": {"a": 7.86, "b": 10.654, "c": 9.596, "beta": 114.74}, "sites": [["K", "4e", 0.2141, 0.1262, 0.1349], ["H", "4e", 0.0215, 0.708, 0.6773], ["H", "4e", 0.1247, 0.0301, 0.4504], ["H", "4e", 0.3036, 0.581, 0.3688], ["H", "4e", 0.4379, 0.077, 0.694], ["H", "4e", 0.4307, 0.7444, 0.0194], ["P", "4e", 0.1171, 0.068, 0.7285], ["P", "4e", 0.3475, 0.7221, 0.711], ["O", "4e", 0.0727, 0.4953, 0.8386], ["O", "4e", 0.0842, 0.1999, 0.7788], ["O", "4e", 0.1408, 0.7113, 0.6093], ["O", "4e", 0.2079, 0.0764, 0.6184], ["O", "4e", 0.243, 0.4996, 0.3816], ["O", "4e", 0.4008, 0.7023, 0.3575], ["O", "4e", 0.4233, 0.5835, 0.7513], ["O", "4e", 0.4571, 0.7137, 0.1257]], "relaxed_in": "r²SCAN", "starting_structure": "a calculated one from the Materials Project"}, "values": {"sites": {"K": {"Vzz_1e21_V_per_m2": -1.87, "asymmetry": 0.97, "isotope": "39K", "quadrupole_coupling_size_MHz": 2.72, "highest_NQR_line_MHz": 1.56}, "H1": {"Vzz_1e21_V_per_m2": 1.11, "asymmetry": 0.08, "isotope": "2H", "quadrupole_coupling_size_MHz": 0.077, "highest_NQR_line_MHz": 0.059}, "H2": {"Vzz_1e21_V_per_m2": 2.4, "asymmetry": 0.15, "isotope": "2H", "quadrupole_coupling_size_MHz": 0.166, "highest_NQR_line_MHz": 0.131}, "H3": {"Vzz_1e21_V_per_m2": 2.15, "asymmetry": 0.16, "isotope": "2H", "quadrupole_coupling_size_MHz": 0.148, "highest_NQR_line_MHz": 0.117}, "H4": {"Vzz_1e21_V_per_m2": 2.87, "asymmetry": 0.1, "isotope": "2H", "quadrupole_coupling_size_MHz": 0.198, "highest_NQR_line_MHz": 0.154}, "H5": {"Vzz_1e21_V_per_m2": 2.53, "asymmetry": 0.12, "isotope": "2H", "quadrupole_coupling_size_MHz": 0.175, "highest_NQR_line_MHz": 0.136}, "P1": {"Vzz_1e21_V_per_m2": -2.34, "asymmetry": 0.39}, "P2": {"Vzz_1e21_V_per_m2": 3.22, "asymmetry": 0.9}, "O1": {"Vzz_1e21_V_per_m2": 11.7, "asymmetry": 0.76, "isotope": "17O", "quadrupole_coupling_size_MHz": 7.26, "highest_NQR_line_MHz": 2.0}, "O2": {"Vzz_1e21_V_per_m2": 10.3, "asymmetry": 0.68, "isotope": "17O", "quadrupole_coupling_size_MHz": 6.4, "highest_NQR_line_MHz": 1.79}, "O3": {"Vzz_1e21_V_per_m2": 8.56, "asymmetry": 0.39, "isotope": "17O", "quadrupole_coupling_size_MHz": 5.3, "highest_NQR_line_MHz": 1.55}, "O4": {"Vzz_1e21_V_per_m2": 8.26, "asymmetry": 0.34, "isotope": "17O", "quadrupole_coupling_size_MHz": 5.12, "highest_NQR_line_MHz": 1.5}, "O5": {"Vzz_1e21_V_per_m2": 11.0, "asymmetry": 0.81, "isotope": "17O", "quadrupole_coupling_size_MHz": 6.82, "highest_NQR_line_MHz": 1.86}, "O6": {"Vzz_1e21_V_per_m2": 8.56, "asymmetry": 0.26, "isotope": "17O", "quadrupole_coupling_size_MHz": 5.3, "highest_NQR_line_MHz": 1.57}, "O7": {"Vzz_1e21_V_per_m2": 11.8, "asymmetry": 0.81, "isotope": "17O", "quadrupole_coupling_size_MHz": 7.3, "highest_NQR_line_MHz": 1.99}, "O8": {"Vzz_1e21_V_per_m2": 11.6, "asymmetry": 0.74, "isotope": "17O", "quadrupole_coupling_size_MHz": 7.16, "highest_NQR_line_MHz": 1.98}}}, "ground_state": {"method": "r²SCAN", "program": "dft", "energy_above_hull_meV_per_atom": 0, "magnetic_order": "none"}, "notes_on_the_results": {"notes": ["Where the asymmetry is near 1, Vzz's sign and axis say little."]}, "run_times": {"this_property": ["r²SCAN single point with electric field gradients (64 atoms, 60 k-points): 24 s on 16 vCPUs (AMD EPYC)."]}}